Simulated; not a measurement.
{"formula": "SiSe2", "space_group": "Ibam", "property": "point defect", "of": {"defect": "Br on Se's site"}, "method": {"name": "r²SCAN+rVV10 supercell at one k-point, searched from several starting structures in PBEsol, corrected for its size, and set against HSE06's band edges, with the energies of the states that are stable or nearly so from a larger supercell of 96 atoms", "program": "VASP 6.6.1, with our DFT code for the band edges and the permittivity, and pydefect 0.10.1 for the correction", "known_error": "Twenty donors' levels were 0.15 eV from measured ones on average, but the seven deeper than 0.1 eV were 0.4 off and the worst 1.4; formation energies were 0.5 eV off for Schottky and Frenkel pairs, nearly all in halides, and a like calculation of neutral oxygen vacancies was 0.8 eV off; those tests had no larger supercell."}, "notes": ["Charges from +1 to −1 were calculated, in a supercell of 48 atoms whose images lie 11.7 Å apart. There, at one mean-value k-point, away from Γ, VASP relaxed eleven defect structures with PBEsol, and then, with r²SCAN+rVV10, the best at each charge that the defect held. A relaxation stops, often at its first step in the second functional, once it is predicted to gain under 4 meV more in the first or 8 meV in the second, and that gain is counted. One that runs out of steps may have up to 50 meV left. The size correction (after Kumagai and Oba) uses a static permittivity of 4.3 to 9.2 by axis.", "Br₂ is taken as no richer than at 1000 K and 1 bar, and all else is at 0 K.", "The remaining notes are on the crystal's structure and ground state.", "A real form can lie above another if it is made at high pressure or temperature. DFT can also misrank two forms, as r²SCAN puts rutile above anatase, and hcp Co above bcc.", "The gap in r²SCAN+rVV10 is typically 20 to 30% too narrow, by our tests."], "caution": "Some of these results are doubtful; see the notes after them.", "values": {"host_band_gap_eV": 2.62, "stable_charges": [1, 0, -1], "transition_levels": [{"charges": "+1/0", "above_valence_band_eV": 1.47, "below_conduction_band_eV": 1.15}, {"charges": "0/-1", "above_valence_band_eV": 2.02, "below_conduction_band_eV": 0.6}], "formation_energy_with_fermi_level_at_valence_band_top_eV": {"+1": 0.09, "0": 1.57, "-1": 3.59}, "formation_energy_with_fermi_level_in_mid_gap_eV": 1.4, "growth_for_these_energies": {"favours_the_defect": "most", "chemical_potentials_from_elements_at_0_K_eV": {"Br": -1.14, "Se": -0.73}, "in_equilibrium_with": ["elemental Si", "solid Si₂Se₃Br₂ (structure by analogy)"]}, "unpaired_electrons": {"+1": 0, "0": 1, "-1": 0}, "capture_of_a_carrier": {"charge_before": 0, "captures": "hole", "zero_phonon_line_eV": 1.47, "relaxation_energy_eV": 0.94, "mean_phonon_energy_meV": 18, "huang_rhys_factor": 52.2, "classical_barrier_to_nonradiative_capture_eV": 0.07, "emission_peak_if_radiative_eV": null, "emission_width_at_300_K_eV": null}}, "structure": {"cell": {"a": 5.999, "b": 9.57, "c": 5.849}, "sites": [["Si", "4a", 0, 0, 0.25], ["Se", "8j", 0.2146, 0.1244, 0]], "relaxed_in": "r²SCAN+rVV10", "starting_structure": "a measured one from the Crystallography Open Database"}, "ground_state": {"method": "r²SCAN+rVV10", "program": "our DFT code", "energy_above_hull_meV_per_atom": 15, "magnetic_order": "none"}, "notes_on_the_results": {"notes": ["Aligned by the mean electrostatic potential, HSE06's valence-band top lies 0.34 eV below r²SCAN+rVV10's, and its conduction-band bottom 0.27 eV above r²SCAN+rVV10's, whose gap is 2.01 eV with the supercell's settings. Unless it is said below, a deep level stays put while those edges move, so its depth changes by that edge's shift.", "With r²SCAN+rVV10, VASP also relaxed the states that are stable or nearly so in a larger supercell, of 96 atoms whose images lie 15.1 Å apart, and corrected them likewise. That changed their energies by −0.08 eV at +1, −0.05 eV at 0 and −0.15 eV at −1. The results include those changes, while the structures, the relaxation that follows a capture and any other state's energy are the first cell's. Counting from the valence-band top, the first cell alone gave (+1/0) at 1.44 eV; (0/−1) at 2.13 eV. A still larger cell might move (0/−1) by up to as much again, either way.", "At a charge of +1, it has 2 Si at 2.41 Å, where Se had 2 Si at 2.28 Å. At a charge of 0, with one unpaired electron and 47% of the atoms' spin on one Si, it has 1 Si at 2.24 Å, where Se had 2 Si at 2.28 Å (of which 1 Si is now 3.16 Å away), and lies 0.7 Å off the site. At a charge of −1, it has 1 Si at 2.25 Å, where Se had 2 Si at 2.28 Å (of which 1 Si is now 3.15 Å away), and lies 0.9 Å off the site, and one Si atom has moved 0.9 Å off its site.", "At a charge of 0 the defect can capture a hole from the valence-band top, which frees 1.47 eV. The atoms then move, by 10.1 amu^½ Å in mass-weighted distance, and give 0.94 eV to phonons, so the emission peaks at 0.53 eV. Of that relaxation, 0.05 eV is the correction for the cell's size, mostly for the ions' polarisation beyond it. The motion and its forces are only those within the cell. By the forces that set off that motion, the phonons' mean energy is 18 meV, and so the Huang–Rhys factor is 52. That makes the band 0.31 eV wide at half its height in the cold, and 0.53 eV at 300 K. The two states' parabolas cross 0.07 eV up, which is the classical barrier to capture without light. Any error in HSE06's gap passes into these energies. Stiff modes rule the phonons' mean energy, so the Huang–Rhys factor is a lower bound. By these energies so much of what the capture frees goes to phonons that it would hardly give light, so its peak and width are only for information. In our tests in GaN, this method's emission peaks were 0.15 to 0.9 eV too low.", "Only the nearest neighbours are listed, so longer bonds may be left out. HSE06 often makes so wide a gap too narrow, by a few tenths of an eV or, in the widest, by over 2 eV, so levels may lie further from one edge or both than is given, and one just inside the true gap may be missed. The edges' error also passes into the formation energies of charged states, and of those with a shallow or localised carrier.", "The remaining notes are on the crystal's structure and ground state.", "The crystal lies 15 meV per atom above another structure of this formula, one built by analogy with a form of SiS₂, in space group P2_1/c, whose strongest bonds, judged by their lengths, form layers."]}, "run_times": {"this_property": ["Our DFT code, r²SCAN single point, 2 runs (6 atoms): 4 s (72 k-points) and 8 s (245 k-points) on 4 vCPUs (Intel Xeon 6975P-C).", "Our DFT code, r²SCAN single point with band energies, 3 runs (6 atoms): from 4 s (5×5×5 k-mesh, bands at 4 k-points) to 15 s (72 k-points, bands at 78 k-points) on 4 vCPUs, summing to 25 s.", "Our DFT code, HSE06 single point with band energies (6 atoms, 4×4×4 k-mesh, bands at 2 k-points): 30 s on 16 vCPUs (Intel Xeon).", "Our DFT code, r²SCAN DFPT Γ-point phonons, permittivity and Born charges with their ground state (6 atoms, 5×5×5 k-mesh, further k-points of its own for the field's response): 60 s on 4 vCPUs (Intel Xeon Platinum 8488C).", "pydefect, finite-size charge corrections, 14 runs: 2 to 3 s each on 4 vCPUs, summing to 30 s.", "Its runs, timed or not, include those on the perfect crystal, and any on an element, but not those behind its hull of competing phases."]}}